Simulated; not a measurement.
{"formula": "Ge4SeS3", "space_group": "P-1", "property": "a dopant's or impurity's charge states, levels and formation energy", "of": {"defect": "interstitial As"}, "series": ["Guests between the atoms in Ge4SeS3 (P-1)", "As between the atoms in different crystals"], "results": {"r²SCAN+rVV10": {"method": {"name": "r²SCAN+rVV10 supercell at one k-point, searched from several starting structures in PBEsol, with more supplied afterwards, corrected for its size, and set against HSE06's band edges, with the energies of the states that are stable or nearly so from a larger supercell of 144 atoms at four k-points", "program": "VASP 6.6.1 for the supercells and the alignment of the band edges, and our DFT code for the host's permittivities, gap in HSE06 and competing phases, with our own scripts for the search, the relaxations and the size correction", "known_error": "As it's run here, against 10 measured levels of interstitials (all in Si or Ge), this method was 0.08 eV off on average, or 7% of the gap (18% at worst), where guessing mid-gap is 27% off. Any that it didn't find in the gap (2) count as at its edge. That passed our mark. The tests of the method as it's run here weren't blind: the calculation, and our rules for which values count, were refined after results on those cases had been seen, though nothing was fitted to them. Formation energies were checked only for 8 interstitial 3d metals in Si, and were 0.43 eV (16%) from measured ones on average, and mostly too low.", "formation_energies": "They are VASP's, all raised by 0.02 eV, which is our DFT code's difference from it on single points at a charge of −1, each with its own elements. That is because VASP's PAW files here are lighter."}, "values": {"host_band_gap_in_HSE06_eV": 1.62, "stable_charges": [3, 1, -1, -3], "further_charges_may_be_stable": true, "transition_levels": [{"charges": "+3/+1", "above_valence_band_eV": null, "below_conduction_band_eV": null}, {"charges": "+1/-1", "above_valence_band_eV": null, "below_conduction_band_eV": null}, {"charges": "-1/-3", "above_valence_band_eV": 1.58, "below_conduction_band_eV": 0.03}], "formation_energy_with_fermi_level_at_valence_band_top_eV": {"+3": 1.21, "+2": 1.58, "+1": null, "0": 2.16, "-1": 2.47, "-3": 5.64}, "formation_energy_with_fermi_level_in_mid_gap_eV": 1.67, "growth_for_these_energies": {"favours_the_defect": "most", "chemical_potentials_from_elements_at_0_K_eV": {"As": -0.16}, "in_equilibrium_with": ["the phases into which the crystal would decompose, in its place", "elemental Ge", "solid GeAsS (structure by analogy)", "solid GeS₂ from the Materials Project"]}}, "bader_charges": {"method": "Bader's partition of r²SCAN+rVV10's density in our DFT code, on VASP's structures and spins, in units of e. They are usually much smaller than formal charges.", "by_the_cell's_charge": {"+3": {"guest": 0.25, "nearest_neighbours": [{"element": "Ge", "count": 3, "mean_charge": 0.92, "in_the_perfect_crystal": 0.8}, {"element": "Se", "count": 1, "mean_charge": -0.52, "in_the_perfect_crystal": -0.68}, {"element": "S", "count": 2, "mean_charge": -0.81, "in_the_perfect_crystal": -0.86}]}, "+1": {"guest": 0.06, "nearest_neighbours": [{"element": "Ge", "count": 2, "mean_charge": 0.73, "in_the_perfect_crystal": 0.8}, {"element": "S", "count": 1, "mean_charge": -0.71, "in_the_perfect_crystal": -0.86}]}, "−1": {"guest": -0.11, "nearest_neighbours": [{"element": "Ge", "count": 3, "mean_charge": 0.68, "in_the_perfect_crystal": 0.82}, {"element": "S", "count": 1, "mean_charge": -0.8, "in_the_perfect_crystal": -0.86}]}, "−3": {"guest": -0.64, "nearest_neighbours": [{"element": "Ge", "count": 4, "mean_charge": 0.64, "in_the_perfect_crystal": 0.8}]}}}, "second_code": {"method": "Our DFT code repeated the stable states in r²SCAN+rVV10 as single points on VASP's structures and spins, with its own PAW files and its own energies of the elements. It then searched each for a lower electronic state, with the spin free and the atoms held. The structures, the band edges, any change in a larger supercell and any hydrogen-like estimate are taken from the first calculation, so those aren't checked.", "formation_energy_from_the_elements_in_mid_gap": {"VASP_eV": 1.48, "dft_eV": 1.5, "difference_as_percent": 1.6}, "search_by_charge": {"+3": "It found no state more than 0.05 eV lower.", "+1": "It found no state more than 0.05 eV lower.", "−1": "It found no state more than 0.05 eV lower.", "−3": "It found no state more than 0.05 eV lower."}}}, "HSE06": {"method": {"name": "HSE06 supercell at one k-point, with the atoms relaxed from where r²SCAN+rVV10 left them after a search in PBEsol, and from the structures that were supplied afterwards, and corrected for its size, with r²SCAN+rVV10's changes of energy in a larger supercell of 144 atoms at four k-points", "program": "Our DFT code, after the semilocal runs in VASP 6.6.1, with our own scripts for the search, the relaxations and the size correction", "known_error": "As it's run here, against 9 measured levels of interstitials (all in Si or Ge), this method was 0.13 eV off on average, or 12% of the gap (28% at worst), where guessing mid-gap is 26% off. Any that it didn't find in the gap (2) count as at its edge. That missed our pass mark, since it lacked over a fifth of the levels. It gave no value for 1 more. The tests of the method as it's run here weren't blind: the calculation, and our rules for which values count, were refined after results on those cases had been seen, though nothing was fitted to them."}, "values": {"host_band_gap_eV": 1.64, "stable_charges": [3, 1, -1], "further_charges_may_be_stable": true, "transition_levels": [{"charges": "+3/+1", "above_valence_band_eV": 0.37, "below_conduction_band_eV": 1.26}, {"charges": "+1/-1", "above_valence_band_eV": 0.38, "below_conduction_band_eV": 1.26}]}}, "DD-RSH-CAM": {"method": {"name": "DD-RSH-CAM supercell at one k-point, with the atoms relaxed from where r²SCAN+rVV10 left them after a search in PBEsol, and from the structures that were supplied afterwards, and corrected for its size, with r²SCAN+rVV10's changes of energy in a larger supercell of 144 atoms at four k-points", "program": "Our DFT code, after the semilocal runs in VASP 6.6.1, with our own scripts for the search, the relaxations and the size correction", "known_error": "As it's run here, against 9 measured levels of interstitials (all in Si or Ge), this method was 0.23 eV off on average, or 20% of the gap (54% at worst), and mostly too high, where guessing mid-gap is 26% off. Any that it didn't find in the gap (2) count as at its edge. That missed our pass mark, since it lacked over a fifth of the levels. It gave no value for 1 more. The tests of the method as it's run here weren't blind: the calculation, and our rules for which values count, were refined after results on those cases had been seen, though nothing was fitted to them."}, "values": {"host_band_gap_eV": 1.57, "stable_charges": [3, 1, -1], "further_charges_may_be_stable": true, "transition_levels": [{"charges": "+3/+1", "above_valence_band_eV": 0.34, "below_conduction_band_eV": 1.23}, {"charges": "+1/-1", "above_valence_band_eV": 0.42, "below_conduction_band_eV": 1.15}]}}}, "formation_energy_from_the_elements_in_mid_gap": {"about": "The guest comes from its element at 0 K, and any atom that it replaces returns to its own, so no compound limits their chemical potentials. The Fermi level is in the middle of HSE06's gap, and each method has its own lowest charge there. The elements have r²SCAN's structures and magnetic orders in each method, but for weak moments and moves worth under 0.05 eV, and any change that r²SCAN found in a larger supercell is added in each. Unless it's noted otherwise, the r²SCAN and rev-vdW-DF2 values are VASP's, shifted by our DFT code's difference from it on single points in r²SCAN. The HSE06 value comes from the same code and supercells as its levels, with no dispersion forces. The rev-vdW-DF2 value comes from single points in VASP on r²SCAN's structures and spins, at each charge within 0.5 eV of the lowest in r²SCAN. HSE06's and rev-vdW-DF2's formation energies haven't been checked against measurements.", "r²SCAN+rVV10": {"program": "VASP, shifted towards our DFT code", "charge": -1, "energy_eV": 1.5}, "HSE06": {"program": "our DFT code", "charge": -1, "energy_eV": 1.61, "by_charge_with_fermi_level_at_valence_band_top_eV": {"+3": 0.93, "+1": 1.68, "−1": 2.43}}, "rev-vdW-DF2": {"program": "VASP, shifted towards our DFT code", "charge": -1, "energy_eV": 1.4}, "agreement": {"on_the_sign": "they agree", "spread_eV": 0.21, "spread_as_percent_of_the_mean_size": 14}}, "explaining_quantities": {"about": "These are for the first supercell, and the charges that came out stable, except those whose energy is only an estimate. Each functional relaxes from the last one's structure, and stops once it's predicted to gain under 8 meV more (16 in r²SCAN, after its first step), so distances may be a few hundredths of an Å off its own minimum, or still the last one's. One k-point can split bonds that should be equal, by as much as 6% for a soft centre in a narrow gap, and so a splitting of that size doesn't show a real distortion. A guest's move off its site may be false too. Orbitals are Kohn–Sham ones at the supercell's one k-point, which misses the band edges, and count from that functional's own valence-band top with no correction for the cell's charge, so they aren't transition levels. The nearest atoms needn't all be bonded.", "host_band_edges_on_r²SCAN+rVV10's_structure_with_the_mean_potentials_aligned": {"r²SCAN+rVV10": {"valence_band_top_eV": 0.0, "conduction_band_bottom_eV": 1.24}, "HSE06": {"conduction_band_bottom_eV": 1.43}}, "host_static_permittivity_in_r²SCAN_principal_values": [16.8, 17.2, 20.9], "r²SCAN+rVV10": {"moments_and_shares": "within VASP's atomic spheres", "by_charge": {"+3": {"nearest_atoms_Å": {"Ge": [2.45, 2.54, 2.79], "Se": [2.51], "S": [2.84, 2.85]}, "largest_move_of_a_host_atom_Å": 0.61, "the_cell's_moment_μB": 0, "highest_filled_orbital": {"eV": -0.32, "percent_on_the_guest": 1}, "lowest_empty_orbital": {"eV": 0.81, "percent_on_the_guest": 18}}, "+1": {"is_settled": false, "nearest_atoms_Å": {"S": [2.16], "Ge": [2.53, 2.54, 2.72]}, "largest_move_of_a_host_atom_Å": 1.43, "the_cell's_moment_μB": 0, "highest_filled_orbital": {"eV": -0.11, "percent_on_the_guest": 9}, "lowest_empty_orbital": {"eV": 0.3, "percent_on_the_guest": 10}}, "-1": {"nearest_atoms_Å": {"S": [2.18], "Ge": [2.47, 2.52, 2.52]}, "largest_move_of_a_host_atom_Å": 1.46, "the_cell's_moment_μB": 0, "highest_filled_orbital": {"percent_on_the_guest": 8}, "lowest_empty_orbital": {"eV": 1.37, "percent_on_the_guest": 0}}, "-3": {"nearest_atoms_Å": {"Ge": [2.51, 2.52, 2.53, 3.06, 3.07, 3.08]}, "largest_move_of_a_host_atom_Å": 5.47, "the_cell's_moment_μB": 0, "highest_filled_orbital": {"eV": 0.25, "percent_on_the_guest": 1}, "lowest_empty_orbital": {"eV": 1.32, "percent_on_the_guest": 1}}}}, "HSE06": {"moments_and_shares": "Hirshfeld's and Voronoi's, in our DFT code", "by_charge": {"+3": {"nearest_atoms_Å": {"Ge": [2.44, 2.5, 2.83], "Se": [2.47], "S": [2.84, 2.93]}, "largest_move_of_a_host_atom_Å": 0.61, "the_cell's_moment_μB": 0, "highest_filled_orbital": {"eV": -0.33, "percent_on_the_guest": 2}, "lowest_empty_orbital": {"eV": 1.29, "percent_on_the_guest": 15}}, "+1": {"nearest_atoms_Å": {"S": [2.16], "Ge": [2.53, 2.55, 2.73]}, "largest_move_of_a_host_atom_Å": 1.43, "the_cell's_moment_μB": 0, "highest_filled_orbital": {"eV": -0.09, "percent_on_the_guest": 10}, "lowest_empty_orbital": {"eV": 0.61, "percent_on_the_guest": 12}}, "-1": {"nearest_atoms_Å": {"S": [2.17], "Ge": [2.51, 2.51, 2.52]}, "largest_move_of_a_host_atom_Å": 1.46, "the_cell's_moment_μB": 0, "highest_filled_orbital": {"eV": 0.2, "percent_on_the_guest": 8}, "lowest_empty_orbital": {"eV": 1.78, "percent_on_the_guest": 0}}}}, "DD-RSH-CAM": {"moments_and_shares": "Hirshfeld's and Voronoi's, in our DFT code", "by_charge": {"+3": {"nearest_atoms_Å": {"Ge": [2.46, 2.52, 2.82], "Se": [2.48], "S": [2.85, 2.91]}, "largest_move_of_a_host_atom_Å": 0.62, "the_cell's_moment_μB": 0, "highest_filled_orbital": {"eV": -0.31, "percent_on_the_guest": 2}, "lowest_empty_orbital": {"eV": 1.27, "percent_on_the_guest": 14}}, "+1": {"nearest_atoms_Å": {"S": [2.17], "Ge": [2.54, 2.56, 2.73]}, "largest_move_of_a_host_atom_Å": 1.44, "the_cell's_moment_μB": 0, "highest_filled_orbital": {"eV": -0.08, "percent_on_the_guest": 10}, "lowest_empty_orbital": {"eV": 0.69, "percent_on_the_guest": 11}}, "-1": {"nearest_atoms_Å": {"S": [2.18], "Ge": [2.52, 2.53, 2.53]}, "largest_move_of_a_host_atom_Å": 1.46, "the_cell's_moment_μB": 0, "highest_filled_orbital": {"eV": 0.2, "percent_on_the_guest": 8}, "lowest_empty_orbital": {"eV": 1.74, "percent_on_the_guest": 0}}}}}, "structure": {"host": {"relaxed_in": "r²SCAN+rVV10", "relaxed_by": "our DFT code", "cell": {"a": 5.773, "b": 5.773, "c": 11.269, "alpha": 101.96, "beta": 101.63, "gamma": 101.46}, "sites": [["Ge", "2i", 0.1141, 0.2519, 0.1172], ["Ge", "2i", 0.2436, 0.6238, 0.6297], ["Ge", "2i", 0.2426, 0.8629, 0.371], ["Ge", "2i", 0.3783, 0.2491, 0.8775], ["Se", "2i", 0.299, 0.2985, 0.3499], ["S", "2i", 0.1939, 0.2135, 0.657], ["S", "2i", 0.2077, 0.6946, 0.1495], ["S", "2i", 0.2966, 0.8087, 0.8512]], "starting_structure": "an ordered model of a disordered alloy, made by putting other elements into a structure from the Materials Project or the Crystallography Open Database and relaxing it with the learned potential PET-OMat"}, "defect_in_r²SCAN+rVV10": {"supercell_vectors_Å": [[2.353, -11.303, 0.0], [-11.546, -0.059, -0.001], [-3.515, 2.827, -10.665]], "the_16_nearest_atoms_from_the_guest_by_charge_Å": {"+3": [["Ge", -1.59, 1.11, -1.49], ["Se", 1.97, 0.4, -1.5], ["Ge", 0.83, 1.23, 2.06], ["Ge", -1.46, -1.32, 1.97], ["S", 0.93, -1.07, 2.46], ["S", -0.16, -2.44, -1.47], ["Ge", 2.26, -2.17, -1.19], ["S", -0.9, 0.38, -3.55], ["Se", -2.66, 1.87, 1.92], ["Ge", 0.97, 3.59, -1.08], ["S", -1.49, 3.35, -1.4], ["Se", -3.85, 0.46, -1.3], ["Se", 3.15, 1.86, 1.94], ["Ge", -3.57, -2.13, -1.06], ["Ge", -0.8, -2.11, -3.82], ["Se", -1.4, -3.79, 1.92]], "+1, not settled": [["S", 1.34, -1.08, -1.31], ["Ge", 0.1, 2.41, -0.77], ["Ge", -2.36, -0.61, -0.71], ["Ge", 1.18, -0.88, 2.28], ["S", -2.63, -0.22, 1.62], ["S", -0.26, 2.65, 1.59], ["Se", -1.92, -3.07, -0.69], ["S", 1.05, -3.19, 1.54], ["Se", 2.63, 2.52, -0.71], ["S", 3.4, -0.3, 1.49], ["Ge", 1.37, -3.55, -0.86], ["Ge", -2.67, 2.24, 1.82], ["Ge", 3.78, -0.62, -0.88], ["Se", -3.03, 2.48, -0.74], ["Ge", -1.36, -3.55, 1.8], ["Ge", 3.24, 2.15, 1.78]], "-1": [["S", -1.25, 1.11, 1.4], ["Ge", 2.27, 0.6, 0.75], ["Ge", -0.09, -2.39, 0.78], ["Ge", -1.0, 0.77, -2.18], ["S", 2.62, 0.24, -1.63], ["S", 0.26, -2.63, -1.62], ["S", -3.27, 0.28, -1.44], ["S", -1.02, 3.1, -1.5], ["Se", 1.87, 3.11, 0.66], ["Se", -2.65, -2.55, 0.67], ["Ge", -1.38, 3.52, 0.88], ["Ge", -3.72, 0.62, 0.94], ["Ge", 2.65, -2.19, -1.9], ["Se", 3.07, -2.48, 0.62], ["Ge", 1.69, -1.44, 3.53], ["Ge", 1.35, 3.52, -1.81]], "-3": [["Ge", -0.25, 2.49, -0.17], ["Ge", 0.28, -0.22, 2.49], ["Ge", -2.51, -0.31, -0.09], ["Ge", 1.06, -0.84, -2.74], ["Ge", 3.06, -0.17, -0.01], ["Ge", 0.77, -2.99, -0.02], ["S", 0.29, -2.68, 2.32], ["S", 2.7, 0.27, 2.33], ["Ge", -2.61, 2.05, 1.35], ["Se", -1.41, -1.31, -3.07], ["S", 0.95, 1.55, -3.16], ["S", 2.11, 3.04, 0.07], ["S", -0.44, 2.93, 2.25], ["S", -2.88, -0.32, 2.37], ["S", -2.54, -2.78, 0.12], ["S", 3.15, -2.58, 0.23]]}}}, "notes": {"on all the methods": ["Charges from +3 to −3 were calculated, in a supercell of 64 atoms whose images lie 11.5 Å apart. There, at one mean-value k-point, away from Γ, VASP relaxed 244 defect structures with PBEsol, and then, with r²SCAN+rVV10, the best at each charge that the defect held. A relaxation stops, often at its first step in the second functional, once it is predicted to gain under 4 meV more in the first or 8 meV in the second (16 after its first step), and that gain is counted. One that runs out of steps may have up to 50 meV left. The size correction (after Kumagai and Oba) uses a static permittivity of 17 to 21 by axis. Of the structures in PBEsol, 120 began from random places, at charges of +3, +2, +1, 0 and −1, and two of these came to no usable end. An earlier best structure at each such charge was also relaxed further in PBEsol, towards a tolerance of 0.2 meV. Where PBEsol left other forms near the best there, the lowest few were relaxed in r²SCAN+rVV10 too. Last, nine in PBEsol began from the best structure of a nearby charge, which led to a lower state at a charge of +3. That stage, with its finds carried to nearby charges, lowered the first supercell's own state by 0.20 eV at +3. Since the first supercell's size can decide between close structures, one more of them, at a charge of +1, was relaxed in r²SCAN+rVV10 in a larger one too. No clearly lower state came of that. After all that, one more structure was supplied, since other runs of ours suggested a lower state or a further stable charge. At −3 there was one that we had reached by relaxations, at this charge or others, from a starting structure with the guest in a host atom's place and that atom beside it. That one was relaxed in r²SCAN+rVV10 in the first supercell and, if it was sound there, in the larger one, which decides. That lowered r²SCAN+rVV10's own state by 0.72 eV at −3. Each form that we had reached so was also tried in PBEsol at any nearby charge where it seemed promising, and only the best were supplied.", "But for what was supplied, only its likeliest places and some random ones were calculated, so a lower one may have been missed.", "A guest that takes a host atom's site, and leaves that atom between the others, can count as this defect too, but the search often misses such forms. The values aren't compared with those of the two as separate defects, which may cost less.", "Only the nearest neighbours are listed, so longer bonds may be left out.", "Every value leaves out spin–orbit coupling, which in r²SCAN+rVV10 hardly changes the host's gap.", "The host was relaxed with its symmetry kept. On a coarser k-mesh that both codes took, VASP's gap with the supercell's PAW files differs from our DFT code's in HSE06 by +0.005 eV (+0.3%), and in DD-RSH-CAM by +0.045 eV (+2.9%). The conduction-band bottom is set by our DFT code's gap, so depths below it from VASP's cells would change by as much against VASP's own.", "DD-RSH-CAM's share of exact exchange comes from the electronic permittivity in r²SCAN, and wasn't made self-consistent. Fitted to the screening in the random-phase approximation on r²SCAN's bands, its inverse range is 1.26 Å⁻¹.", "The search can still miss a lower structure. In 91 settled defects of a random sample, twelve further random starting structures at each charge that they held lowered the least energy at some Fermi level by over 0.1 eV in 11, in r²SCAN's first supercell. The median of those falls was 0.4 eV (17% of the gap), and the largest 1.9 eV. Counting unstable charges too, 27 of 424 states fell by over 0.1 eV. This record's search had one more round than was tested there, and how often that still misses a structure wasn't measured.", "At a charge of +3, the search's last stage replaced its earlier state, for a gain of under 0.5 eV. That earlier state could still be the lower in a larger supercell or a hybrid.", "To scale any error here, 0.1 eV is 6.2% of this crystal's gap in HSE06. The tests and other runs of ours that the methods' notes cite mostly used earlier builds of the programs."], "on r²SCAN+rVV10": ["Aligned by the mean electrostatic potential, HSE06's valence-band top lies 0.19 eV below r²SCAN+rVV10's, and its conduction-band bottom 0.19 eV above r²SCAN+rVV10's, whose gap is 1.24 eV with the supercell's settings. Unless it is said below, a deep level stays put while those edges move, so its depth changes by that edge's shift.", "With r²SCAN+rVV10, VASP also relaxed the states that are stable or nearly so in a larger supercell, of 144 atoms whose images lie 15.3 Å apart, and corrected them likewise. That changed their energies by −0.25 eV at +3, −0.16 eV at +2, −0.13 eV at +1, +0.05 eV at 0, −0.13 eV at −1 and −0.31 eV at −3. In that cell they and the perfect crystal were last relaxed with four k-points in place of one, which by itself changed their energies by up to 0.24 eV. The results include those changes, while the structures and the relaxation that follows a capture are the first cell's. Any other charge takes the change of the nearest one that was repeated. Counting from the valence-band top, the first cell alone gave (+3/+1) at 0.17 eV; (+1/0) at 0.30 eV; (0/−1) at 0.49 eV. Not all of that is settled. A still larger cell might move the formation energy by up to as much again, either way.", "The level (−1/−3) is where those two charges cross, but the charge −2 may be stable between them, since its hole might trap itself in so polar a crystal, and no distortion that would trap it was calculated. The charge of −1 may not be stable at all, since the state at a charge of −2 may lie lower.", "At a charge of −3, it has 4 Ge at 2.51 to 3.06 Å, and one Se atom has moved 5.5 Å away from it. At a charge of −1, it has 1 S at 2.18 Å and 3 Ge at 2.47 to 2.52 Å, and one S atom has moved 1.5 Å away from it. At a charge of +1, it has 1 S at 2.16 Å and 2 Ge at 2.53 Å, and one S atom has moved 1.4 Å away from it. At a charge of +3, it has 3 Ge at 2.45 to 2.79 Å, 1 Se at 2.51 Å and 2 S at 2.84 Å.", "These energies put the crystal 27 meV per atom above its competing phases of other formulas, which is within the functional's error, so it is taken as level with them, which narrows the chemical potentials' range or fixes them. From its element at 0 K, whatever else that would form, it costs 0.16 eV less.", "The following capture's numbers are only for information, and aren't settled, since the energy of one of its two charges isn't. At a charge of +1 the defect can capture an electron from the conduction-band bottom, which frees 1.14 eV. The atoms then move, by 2.5 amu^½ Å in mass-weighted distance, and give 0.19 eV to phonons, so the emission peaks at 0.95 eV. Of that relaxation, 0.05 eV is the correction for the cell's size, mostly for the ions' polarisation beyond it. The motion and its forces are only those within the cell. By the forces that set off that motion, the phonons' mean energy is 20 meV, and so the Huang–Rhys factor is 9.6. That makes the band 0.14 eV wide at half its height in the cold, and 0.24 eV at 300 K. The two states' parabolas cross 1.2 eV up, which is the classical barrier to capture without light. Any error in HSE06's gap passes into these energies. This capture is at the level (+1/0), 0.48 eV above the valence-band top and 1.14 eV below the conduction-band bottom. That isn't among the levels above, since the state at a charge of 0 misses being stable by 0.08 eV where it comes nearest. In that state, with one unpaired electron and 55% of the atoms' spin on three S, three Ge and one As, it has 1 S at 2.17 Å and 3 Ge at 2.51 to 2.60 Å, and one S atom has moved 1.4 Å away from it.", "The study stops at a charge of +3, though the defect may have more electrons to lose. So a level may be missing, and the formation energy too high where the Fermi level is low.", "These further numbers aren't settled. With a calculated band mass of 1.1 free-electron masses, a hydrogen-like model would bind the hole at a charge of −2 by roughly 0.39 eV, though it doesn't hold for so tight an orbit.", "These numbers aren't settled, and are only for information. With the Fermi level at the valence-band top, the formation energy came out at 1.68 eV at a charge of +1. Counted from the valence-band top, the runs put the level (+3/+1) at 0.23 eV and the level (+1/−1) at 0.40 eV.", "The energy at a charge of +1 and the levels beside it aren't settled, since they turn on whether one of its orbitals shifts with a band edge from r²SCAN to HSE06. The level (−1/−3) lies inside r²SCAN's own conduction band, and would leave the gap if it moved with that edge to HSE06's. The level (−1/−3) lies so near the conduction-band bottom that the charge −3 may not be stable.", "The chemical potentials rest on energies at 0 K in r²SCAN+rVV10, by our DFT code, of the elements, the host and any competing phases, each relaxed within its symmetry and searched for lower magnetic states in small cells. Those phases were picked from lists of known and predicted crystals by earlier calculations and learned potentials' estimates, so one may have been missed. Unmeasured cells that seem to be only the host with a little of the guest weren't counted.", "The potentials depend on a compound of which our lists have no measured structure. If it isn't really so stable, the defect would usually cost less.", "At a charge of −3 it has in effect taken one Se's site in the first supercell, so the atom without a site is the host's."], "on HSE06": ["Our DFT code then relaxed the perfect cell and seven of the defect's structures in HSE06, on the same lattice but without dispersion forces. The perfect cell's atoms moved by up to 0.02 Å, which gained 0.02 eV, and the defect's structures were given the same moves beforehand. The valence-band top and the gap of 1.64 eV are HSE06's by our DFT code for the crystal's own cell, whose atoms were relaxed likewise, but on a k-mesh and with its symmetry kept. That widened the gap by 0.02 eV.", "At each structure's end our DFT code searched for a lower electronic state, with the net spin free. The atoms were held in that search, so it can miss a state that is lower only once they have moved. For the states that count it found none more than 0.03 eV lower.", "Last, this hybrid relaxed the defect straight from each supplied structure. At −3 that gave the state that counts, whose gain on relaxing is from there.", "With r²SCAN+rVV10, VASP also relaxed the states that are stable or nearly so in a larger supercell, of 144 atoms whose images lie 15.3 Å apart, and corrected them likewise. That changed their energies by −0.25 eV at +3, −0.16 eV at +2, −0.13 eV at +1, +0.05 eV at 0, −0.13 eV at −1 and −0.31 eV at −3. In that cell they and the perfect crystal were last relaxed with four k-points in place of one, which by itself changed their energies by up to 0.24 eV. HSE06 wasn't run in that cell, and its energies at those charges are given the same changes. Any other charge takes the change of the nearest one that was repeated.", "As the Fermi level rises through the gap, the defect's charge goes from +3 to +1, then −1. (+3/+1) lies 0.37 eV above the valence-band top and 1.26 eV below the conduction-band bottom. It takes more than one electron at once, but there the charge +2 lies 0.08 eV higher, so near that a negative U isn't shown. (+1/−1) lies 0.38 eV above the valence-band top and 1.26 eV below the conduction-band bottom. It takes more than one electron at once, but there the charge 0 lies 0.10 eV higher, so near that a negative U isn't shown.", "Counting from the valence-band top, the study from r²SCAN+rVV10's energies, in HSE06's gap of 1.62 eV on r²SCAN's structure, has (+3/+1) at 0.23 eV; (+1/−1) at 0.40 eV; (−1/−3) unsettled at 1.58 eV. Not all of that study's levels are settled.", "At a charge of −1, it has 1 S at 2.17 Å and 3 Ge at 2.52 Å, and one S atom has moved 1.5 Å away from it. At a charge of +1, it has 1 S at 2.16 Å and 2 Ge at 2.54 Å, and one S atom has moved 1.4 Å away from it. At a charge of +3, it has 3 Ge at 2.44 to 2.83 Å, 1 Se at 2.47 Å and 2 S at 2.84 to 2.93 Å.", "At a charge of −3 it can rearrange, but the best such structure that was found misses being stable by 0.04 eV where it comes nearest: it has 4 Ge at 2.51 to 3.06 Å, and one Se atom has moved 5.5 Å away from it.", "The defect's own relaxation in HSE06 gained 0.04 eV at +3, 0.03 eV at +2, 0.02 eV at +1, 0.02 eV at 0, 0.03 eV at −1 and 0.01 eV at −3.", "The following capture's numbers are only for information, and aren't settled, since one of its two states isn't counted as stable. At a charge of +1 the defect can capture an electron from the conduction-band bottom, which frees 1.16 eV. The atoms then move, by 2.8 amu^½ Å in mass-weighted distance, and give 0.19 eV to phonons, so the emission peaks at 0.97 eV. Of that relaxation, 0.06 eV is the correction for the cell's size, mostly for the ions' polarisation beyond it. The motion and its forces are only those within the cell. By the forces that set off that motion, the phonons' mean energy is 20 meV, and so the Huang–Rhys factor is 9.7. That makes the band 0.14 eV wide at half its height in the cold, and 0.24 eV at 300 K. The two states' parabolas cross 1.2 eV up, which is the classical barrier to capture without light. Any error in HSE06's gap passes into these energies. This capture is at the level (+1/0), 0.47 eV above the valence-band top and 1.16 eV below the conduction-band bottom. That isn't among the levels above, since the state at a charge of 0 misses being stable by 0.10 eV where it comes nearest. In that state, with one unpaired electron and 50% of the atoms' spin on two S, one As and three Ge, it has 1 S at 2.16 Å and 3 Ge at 2.53 to 2.59 Å, and one S atom has moved 1.4 Å away from it.", "The study stops at a charge of +3, though the defect may have more electrons to lose. So a level may be missing where the Fermi level is low."], "on DD-RSH-CAM": ["Our DFT code then relaxed the perfect cell and seven of the defect's structures in DD-RSH-CAM, on the same lattice but without dispersion forces. The perfect cell's atoms moved by up to 0.01 Å, which gained 0.01 eV, and the defect's structures were given the same moves beforehand. The valence-band top and the gap of 1.57 eV are DD-RSH-CAM's by our DFT code for the crystal's own cell, whose atoms were relaxed likewise, but on a k-mesh and with its symmetry kept. That widened the gap by 0.01 eV. DD-RSH-CAM's share of exact exchange falls from 100% at short range to 9% at long range, which is the inverse of the crystal's electronic permittivity, and is half way between at 0.4 Å.", "At each structure's end our DFT code searched for a lower electronic state, with the net spin free. The atoms were held in that search, so it can miss a state that is lower only once they have moved. For the states that count it found none more than 0.03 eV lower.", "Last, this hybrid relaxed the defect straight from each supplied structure. At −3 that gave the state that counts, whose gain on relaxing is from there.", "With r²SCAN+rVV10, VASP also relaxed the states that are stable or nearly so in a larger supercell, of 144 atoms whose images lie 15.3 Å apart, and corrected them likewise. That changed their energies by −0.25 eV at +3, −0.16 eV at +2, −0.13 eV at +1, +0.05 eV at 0, −0.13 eV at −1 and −0.31 eV at −3. In that cell they and the perfect crystal were last relaxed with four k-points in place of one, which by itself changed their energies by up to 0.24 eV. DD-RSH-CAM wasn't run in that cell, and its energies at those charges are given the same changes. Any other charge takes the change of the nearest one that was repeated.", "As the Fermi level rises through the gap, the defect's charge goes from +3 to +1, then −1. (+3/+1) lies 0.34 eV above the valence-band top and 1.23 eV below the conduction-band bottom. It takes more than one electron at once (negative U), and there the charge +2 lies 0.11 eV higher. (+1/−1) lies 0.42 eV above the valence-band top and 1.15 eV below the conduction-band bottom. It takes more than one electron at once, but there the charge 0 lies 0.10 eV higher, so near that a negative U isn't shown.", "Counting from the valence-band top, the study from r²SCAN+rVV10's energies, in HSE06's gap of 1.6 eV, has (+3/+1) at 0.23 eV; (+1/−1) at 0.40 eV; (−1/−3) unsettled at 1.58 eV. That puts (+3/+1) 1.39 eV and (+1/−1) 1.22 eV below HSE06's conduction-band bottom. Not all of that study's levels are settled.", "At a charge of −1, it has 1 S at 2.18 Å and 3 Ge at 2.53 Å, and one S atom has moved 1.5 Å away from it. At a charge of +1, it has 1 S at 2.17 Å and 2 Ge at 2.55 Å, and one S atom has moved 1.4 Å away from it. At a charge of +3, it has 3 Ge at 2.46 to 2.82 Å, 1 Se at 2.48 Å and 2 S at 2.85 to 2.91 Å.", "At a charge of −3 it can rearrange, but the best such structure that was found misses being stable by 0.11 eV where it comes nearest: it has 5 Ge at 2.52 to 3.07 Å, and one Se atom has moved 5.5 Å away from it.", "The defect's own relaxation in DD-RSH-CAM gained 0.03 eV at +3, 0.03 eV at +2, 0.02 eV at +1, 0.02 eV at 0, 0.03 eV at −1 and 0.01 eV at −3.", "The following capture's numbers are only for information, and aren't settled, since one of its two states isn't counted as stable. At a charge of +1 the defect can capture an electron from the conduction-band bottom, which frees 1.05 eV. The atoms then move, by 2.7 amu^½ Å in mass-weighted distance, and give 0.17 eV to phonons, so the emission peaks at 0.88 eV. Of that relaxation, 0.05 eV is the correction for the cell's size, mostly for the ions' polarisation beyond it. The motion and its forces are only those within the cell. By the forces that set off that motion, the phonons' mean energy is 20 meV, and so the Huang–Rhys factor is 8.9. That makes the band 0.14 eV wide at half its height in the cold, and 0.23 eV at 300 K. The two states' parabolas cross 1.1 eV up, which is the classical barrier to capture without light. Any error in DD-RSH-CAM's gap passes into these energies. This capture is at the level (+1/0), 0.52 eV above the valence-band top and 1.05 eV below the conduction-band bottom. That isn't among the levels above, since the state at a charge of 0 misses being stable by 0.10 eV where it comes nearest. In that state, with one unpaired electron and 48% of the atoms' spin on two S, one As and three Ge, it has 1 S at 2.17 Å and 3 Ge at 2.54 to 2.60 Å, and one S atom has moved 1.5 Å away from it.", "The study stops at a charge of +3, though the defect may have more electrons to lose. So a level may be missing where the Fermi level is low."]}, "run_times": ["HSE06 single point, with a search for lower states, in our DFT code, 2 runs (64 to 65 atoms): 176 to 214 s each on 8 vCPUs (AMD EPYC).", "HSE06 relaxation, with a search for lower states, in our DFT code, 7 runs (64 to 65 atoms): 109 to 1,659 s each on 8 vCPUs (AMD EPYC, Intel Xeon).", "HSE06 band edges of the host in our DFT code, 2 runs (16 atoms): 18 to 26 s each on 16 vCPUs (AMD EPYC).", "HSE06 relaxation of the host's own cell in our DFT code (16 atoms): 64 s on 8 vCPUs (Intel Xeon).", "DD-RSH-CAM single point, with a search for lower states, in our DFT code, 2 runs (64 to 65 atoms): 278 to 337 s each on 8 vCPUs (AMD EPYC).", "DD-RSH-CAM relaxation, with a search for lower states, in our DFT code, 7 runs (64 to 65 atoms): 144 to 952 s each on 8 vCPUs (AMD EPYC, Intel Xeon).", "DD-RSH-CAM band edges of the host in our DFT code, 2 runs (16 atoms): 22 to 32 s each on 16 vCPUs (AMD EPYC).", "DD-RSH-CAM relaxation of the host's own cell in our DFT code (16 atoms): 215 s on 8 vCPUs (Intel Xeon).", "HSE06 relaxation, with a search for lower states, in our DFT code (65 atoms): 14 s on one H100.", "DD-RSH-CAM relaxation, with a search for lower states, in our DFT code (65 atoms): 37 s on one H100.", "HSE06 single point of a reference in our DFT code (2 atoms): 28 s on 8 vCPUs (AMD EPYC).", "r²SCAN+rVV10 single point, with a search for lower states, in our DFT code, 5 runs (64 to 65 atoms): 57 to 120 s each on 8 vCPUs (AMD EPYC, AMD EPYC 9755, Intel Xeon).", "r²SCAN+rVV10 single point of a reference in our DFT code (2 atoms): 7 s on 8 vCPUs (Intel Xeon)."]}